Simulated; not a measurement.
{"formula": "CdZnGe2P4", "space_group": "I-4", "property": "point defect", "of": {"defect": "P vacancy"}, "method": {"name": "r²SCAN supercell at one k-point, searched from several starting structures in PBEsol, corrected for its size, and set against HSE06's band edges", "program": "VASP 6.6.1, with our DFT code for the band edges and the permittivity, and pydefect 0.10.1 for the correction", "known_error": "Seven anion vacancies' levels were 0.6 eV from measured ones on average; formation energies were 0.5 eV off for Schottky and Frenkel pairs, nearly all in halides, and a like calculation of neutral oxygen vacancies was 0.8 eV off."}, "notes": ["Charges from +3 to −3 were calculated, in a supercell of 48 atoms whose images lie 10.4 Å apart. There, at one mean-value k-point, away from Γ, VASP relaxed 20 defect structures with PBEsol, and then, with r²SCAN, the best at each charge that the defect held. A relaxation stops, often at its first step in the second functional, once it is predicted to gain under 4 meV more in the first or 8 meV in the second, and that gain is counted. One that runs out of steps may have up to 50 meV left. The size correction (after Kumagai and Oba) uses a static permittivity of 12.8 to 12.9 by axis.", "The remaining notes are on the crystal's structure and ground state.", "The gap in r²SCAN is typically 20 to 30% too narrow, by our tests."], "structure": {"cell": {"a": 5.594, "c": 10.817}, "sites": [["Cd", "2a", 0, 0, 0], ["Zn", "2c", 0, 0.5, 0.25], ["Ge", "2b", 0, 0, 0.5], ["Ge", "2d", 0, 0.5, 0.75], ["P", "8g", 0.2311, 0.2379, 0.6302]], "relaxed_in": "r²SCAN", "starting_structure": "a calculated one from the Open Quantum Materials Database"}, "values": {"host_band_gap_eV": 1.84, "stable_charges": [1, 0, -1], "transition_levels": [{"charges": "+1/0", "above_valence_band_eV": 0.47, "below_conduction_band_eV": 1.38}, {"charges": "0/-1", "above_valence_band_eV": 0.75, "below_conduction_band_eV": 1.1}], "formation_energy_with_fermi_level_at_valence_band_top_eV": {"+3": 1.67, "+2": 1.76, "+1": 1.29, "0": 1.76, "-1": 2.51, "-2": 4.46, "-3": 6.48}, "formation_energy_with_fermi_level_in_mid_gap_eV": 1.59, "growth_for_these_energies": {"favours_the_defect": "most", "chemical_potentials_from_elements_at_0_K_eV": {"P": -0.32}, "in_equilibrium_with": ["the phases into which the crystal would decompose, in its place", "elemental Ge", "solid CdGeP₂ from the Materials Project", "solid Cd₃P₂ from the Materials Project"]}, "opposite_growth": {"chemical_potentials_from_elements_at_0_K_eV": {"P": -0.03}, "in_equilibrium_with": ["the phases into which the crystal would decompose, in its place", "solid CdGeP₂ from the Materials Project", "solid CdP₄ from the Materials Project", "solid GeP from the Materials Project"], "adds_to_formation_energy_eV": 0.3}, "unpaired_electrons": {"+1": 0, "0": 1, "-1": 0}, "capture_of_a_carrier": {"charge_before": 0, "captures": "electron", "zero_phonon_line_eV": 1.1, "relaxation_energy_eV": 0.23, "mean_phonon_energy_meV": 27, "huang_rhys_factor": 8.6, "classical_barrier_to_nonradiative_capture_eV": 0.8, "emission_peak_if_radiative_eV": 0.86, "emission_width_at_300_K_eV": 0.27}}, "ground_state": {"method": "r²SCAN", "program": "our DFT code", "energy_above_hull_meV_per_atom": 12, "magnetic_order": "none"}, "notes_on_the_results": {"notes": ["Aligned by the mean electrostatic potential, HSE06's valence-band top lies 0.27 eV below r²SCAN's, and its conduction-band bottom 0.19 eV above r²SCAN's, whose gap is 1.38 eV with the supercell's settings. Unless it is said below, a deep level stays put while those edges move, so its depth changes by that edge's shift.", "At a charge of +1, its 2 nearest Ge (at first 2.34 Å away) move by up to 0.2 Å outwards and 0.3 Å inwards, its nearest Zn (at first 2.39 Å away) moves about 0.45 Å outwards, and its nearest Cd (at first 2.53 Å away) moves about 0.5 Å inwards. At a charge of 0, with one unpaired electron and 50% of the atoms' spin on two Ge and one P, its 2 nearest Ge (at first 2.34 Å away) move about 0.2 Å inwards, its nearest Zn (at first 2.39 Å away) moves about 0.45 Å outwards, and its nearest Cd (at first 2.53 Å away) moves about 0.55 Å inwards. At a charge of −1, its 2 nearest Ge (at first 2.34 Å away) move about 0.25 Å inwards, its nearest Zn (at first 2.39 Å away) moves about 0.45 Å outwards, and its nearest Cd (at first 2.53 Å away) moves about 0.8 Å inwards.", "At a charge of −3 it or the atoms near it can rearrange, but the best such structure that was found misses being stable by 0.28 eV where it comes nearest: its 2 nearest Ge (at first 2.34 Å away) move about 0.35 Å inwards, its nearest Zn (at first 2.39 Å away) moves about 0.2 Å inwards, and its nearest Cd (at first 2.53 Å away) moves about 0.8 Å inwards.", "These energies put the crystal 12 meV per atom above its competing phases of other formulas, which is within the functional's error, so it is taken as level with them, which narrows the chemical potentials' range or fixes them.", "At a charge of 0 the defect can capture an electron from the conduction-band bottom, which frees 1.10 eV. The atoms then move, by 3.1 amu^½ Å in mass-weighted distance, and give 0.23 eV to phonons, so the emission peaks at 0.86 eV. Of that relaxation, 0.04 eV is the correction for the cell's size, mostly for the ions' polarisation beyond it. The motion and its forces are only those within the cell. By the forces that set off that motion, the phonons' mean energy is 27 meV, and so the Huang–Rhys factor is 8.6. That makes the band 0.19 eV wide at half its height in the cold, and 0.27 eV at 300 K. The two states' parabolas cross 0.80 eV up, which is the classical barrier to capture without light. Any error in HSE06's gap passes into these energies. Stiff modes rule the phonons' mean energy, so the Huang–Rhys factor is a lower bound. In our tests in GaN, this method's emission peaks were 0.15 to 0.9 eV too low.", "At a charge of +2, where it isn't stable, the last carriers may be the band's own, which only so small a cell holds near the defect. The size correction reaches 1.7 eV, so the energy at a charge of −3 is less sure."]}, "run_times": {"this_property": ["Our DFT code, r²SCAN single point (8 atoms, 4×4×4 k-mesh): 5 s on 4 vCPUs (Intel Xeon 6975P-C).", "Our DFT code, HSE06 single point with band energies (8 atoms, 5×5×5 k-mesh, bands at 2 k-points): 71 s on 16 vCPUs (AMD EPYC).", "Our DFT code, r²SCAN single point with band energies (8 atoms, 128 k-points, bands at 4 k-points): 6 s on 4 vCPUs (AMD EPYC).", "Our DFT code, r²SCAN DFPT Γ-point phonons, permittivity and Born charges with their ground state (8 atoms, 128 k-points, 9×9×9 k-mesh for the density and further k-points of its own for the field's response): 1.7 min on 16 vCPUs (AMD EPYC).", "pydefect, finite-size charge corrections, 26 runs: 2 to 3 s each on 4 vCPUs, summing to 62 s.", "Its runs, timed or not, include those on the perfect crystal, and any on an element, but not those behind its hull of competing phases."]}}